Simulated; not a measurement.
{"formula": "Cu2HgSiTeS3", "space_group": "Cm", "property": "point defect", "of": {"defect": "F on S's site", "site": ["S", "4b", 0.348, 0.2834, 0.2122]}, "method": {"name": "r²SCAN supercell at one k-point, searched from several starting structures in PBEsol, corrected for its size, and set against HSE06's band edges", "program": "VASP 6.6.1, with our DFT code for the band edges and the permittivity, and pydefect 0.10.1 for the correction"}, "notes": ["Only the nearest neighbours are listed, so longer bonds may be left out.", "The remaining notes are on the crystal's structure and ground state.", "r²SCAN puts Cu's and Ag's filled d levels too high, so such a compound's gap is typically 0.6 to 1.1 eV too narrow, and can close."], "caution": "Some of these results are doubtful; see the notes after them.", "values": {"host_band_gap_eV": 1.21, "stable_charges": [1, -1], "further_charges_may_be_stable": true, "transition_levels": [{"charges": "+1/-1", "above_valence_band_eV": 0.99, "below_conduction_band_eV": 0.22}], "formation_energy_with_fermi_level_at_valence_band_top_eV": {"+1": 0.08, "0": 1.15, "-1": 2.05}, "formation_energy_with_fermi_level_in_mid_gap_eV": 0.69, "growth_for_these_energies": {"favours_the_defect": "most", "chemical_potentials_from_elements_at_0_K_eV": {"F": -4.16, "S": -1.0}, "in_equilibrium_with": ["the phases into which the crystal would decompose, in its place", "solid Cu₄Si from our own calculations", "solid SiS₂ from the Materials Project", "solid Cu₅Si₂S₇ (structure by analogy)", "solid SiF₄ from the Materials Project"]}}, "structure": {"cell": {"a": 8.026, "b": 7.975, "c": 6.559, "beta": 125.86}, "sites": [["Cu", "4b", 0, 0.2242, 0], ["Hg", "2a", 0.4974, 0, 0.4831], ["Si", "2a", 0.9566, 0, 0.454], ["Te", "2a", 0.341, 0, 0.7563], ["S", "2a", 0.8876, 0, 0.7272], ["S", "4b", 0.348, 0.2834, 0.2122]], "relaxed_in": "r²SCAN", "starting_structure": "a calculated one from the Open Quantum Materials Database"}, "ground_state": {"method": "r²SCAN", "program": "our DFT code", "energy_above_hull_meV_per_atom": 91, "magnetic_order": "none"}, "notes_on_the_results": {"notes": ["Charges from +1 to −1 were calculated, in a supercell of 48 atoms whose images lie 10.3 Å apart. There, at one mean-value k-point, away from Γ, VASP relaxed 13 defect structures with PBEsol, and then, with r²SCAN, the best at each charge that the defect held. A relaxation stops, often at its first step in the second functional, once it is predicted to gain under 4 meV more in the first or 8 meV in the second, and that gain is counted. One that runs out of steps may have up to 50 meV left. The size correction (after Kumagai and Oba) uses a static permittivity of 12 to 21 by axis. Of two sites it is on the one that is lowest at a charge of +1, by 0.20 eV in PBEsol. Its other charges were started only there, and on another site its levels may differ.", "Aligned by the mean electrostatic potential, HSE06's valence-band top lies 0.58 eV below r²SCAN's, and its conduction-band bottom 0.11 eV above r²SCAN's, whose gap is 0.53 eV with the supercell's settings. These values leave out spin–orbit coupling, which hardly changes the ground state's gap. Unless it is said below, a deep level stays put while those edges move, so its depth changes by that edge's shift.", "The level (+1/−1) takes more than one electron at once, but there the charge 0 lies 0.08 eV higher, so near that a negative U isn't shown.", "At a charge of +1, it has 1 Si at 1.61 Å, where S had 1 Si at 2.15 Å, 2 Cu at 2.33 Å and 1 Hg at 2.68 Å (of which 2 Cu are now 3.39 to 3.47 Å away and 1 Hg is now 3.56 Å away), and lies 0.7 Å off the site, and 2 Cu atoms have moved 0.7 to 0.9 Å away from the defect's site. At a charge of −1, it has 1 Si at 1.61 Å and 1 Hg at 2.68 Å, where S had 1 Si at 2.15 Å, 2 Cu at 2.33 Å and 1 Hg at 2.68 Å (of which 2 Cu are now 3.04 to 3.63 Å away), and lies 1.3 Å off the site, and one Hg atom has moved 1.4 Å towards the defect's site.", "These energies put the crystal 91 meV per atom above its competing phases of other formulas, so it is taken as level with them, which narrows the chemical potentials' range or fixes them.", "The following capture's numbers are only for information, and aren't settled, since its level may in truth be shallow. At a charge of −1 the defect can capture a hole from the valence-band top, which frees 0.91 eV. The atoms then move, by 12.5 amu^½ Å in mass-weighted distance, and give 0.21 eV to phonons, so the emission peaks at 0.70 eV. Of that relaxation, 0.06 eV is the correction for the cell's size, mostly for the ions' polarisation beyond it. The motion and its forces are only those within the cell. By the forces that set off that motion, the phonons' mean energy is 18 meV, and so the Huang–Rhys factor is 12. That makes the band 0.14 eV wide at half its height in the cold, and 0.25 eV at 300 K. The two states' parabolas cross 0.58 eV up, which is the classical barrier to capture without light. Any error in HSE06's gap passes into these energies. This capture is at the level (0/−1), 0.91 eV above the valence-band top and 0.30 eV below the conduction-band bottom. That isn't among the levels above, since the state at a charge of 0 misses being stable by 0.08 eV where it comes nearest. In that state, with one unpaired electron and 52% of the atoms' spin on one Hg and one Te, it has 1 Si at 1.61 Å and 1 Hg at 2.80 Å, where S had 1 Si at 2.15 Å, 2 Cu at 2.33 Å and 1 Hg at 2.68 Å (of which 2 Cu are now 3.40 Å away), and lies 0.9 Å off the site, and 2 Cu atoms have moved 0.7 to 0.8 Å away from the defect's site.", "F₂ is taken as no richer than at 1000 K and 1 bar, and all else is at 0 K. No growth is in equilibrium with so unstable a crystal. Its own atoms' chemical potentials are on average 0.09 eV higher than those that are used, and one element's may be many times that, which would shift the formation energies, but not the levels."], "on_the_method": {"known_error": "Twenty donors' levels were 0.15 eV from measured ones on average, but the seven deeper than 0.1 eV were 0.4 off and the worst 1.4; formation energies were 0.5 eV off for Schottky and Frenkel pairs, nearly all in halides, and a like calculation of neutral oxygen vacancies was 0.8 eV off."}}, "run_times": {"this_property": ["Our DFT code, r²SCAN single point (8 atoms, 60 k-points): 6 s on 4 vCPUs (AMD EPYC 9R45).", "Our DFT code, HSE06 single point with band energies (8 atoms, 80 k-points, bands at 2 k-points): 82 s on 16 vCPUs (Intel Xeon).", "Our DFT code, r²SCAN single point with band energies (8 atoms, 5×5×5 k-mesh, bands at 4 k-points): 12 s on 4 vCPUs (Intel Xeon).", "Our DFT code, r²SCAN DFPT Γ-point phonons, permittivity and Born charges with their ground state (8 atoms, 245 k-points, further k-points of its own for the field's response): 90 s on 16 vCPUs (AMD EPYC).", "pydefect, finite-size charge corrections, 13 runs: 2 to 3 s each on 4 vCPUs, summing to 27 s.", "Its runs, timed or not, include those on the perfect crystal, and any on an element, but not those behind its hull of competing phases."]}}